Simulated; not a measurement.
{"material": "amorphous SiO₂/largely crystalline HfO₂ with an oxide layer of 50% Ba and 50% Ca", "family": "dipole layers between amorphous silica and largely crystalline hafnia", "design": {"dopant": "Ca", "codopant": "Ba", "share": 50}, "added_cations_1e14_per_cm2": {"Ba": 3.63, "Ca": 3.63}, "method": "Learned potentials made this structure. NEP89 quenched the two films, and PET-MAD relaxed them, and then, with every mass set to 25 u, melted the middle of the stack at 5000 K, held it at 3200 K for 4.5 ps, cooled it to 1400 K in 9 ps and then to 100 K, and relaxed it. r²SCAN at 500 eV (PAW, Γ point, dipole correction) then relaxed it for up to 12 steps, towards 0.12 eV/Å. Atoms tagged 0 stayed where the potentials put them, and those tagged 2 moved as one body. The undoped stacks' and crystalline oxides' values were calculated beforehand in the DFT code, with the same PAW files. A threshold shift is the vacuum step of a blank, which is the same stack with a layer of HfO₂, less this stack's.", "check_against_measurements": "This method missed its check: for six elements, differences between mean shifts were 0.32 V off, where 0.25 was allowed and predicting no change gives 0.44. That supports a large change's direction, and not its size. The other quantities are unchecked. No measured shift was compared for Ba. No measured shift was compared for Ca.", "limits": "There is no silicon channel, gate metal or fixed charge, and the layer was put at the interface by hand. The potentials have no explicit long-range electrostatics. PET-MAD's energies favour large dipoles more than r²SCAN's do, so it probably exaggerates differences between layers. The slab's free faces can set its gap. The melt's height is fixed by an assumed volume for each oxide, which the added thickness mostly repeats.", "note": "This is one small glass. Its step scatters from glass to glass by 0.6 to 1.2 V, depending on the layer, so only the mean of many is a prediction. A state's shares are as the DFT code divides it among the atoms, and another division would give other shares.", "zero_of_the_shifts": "The blank only adds HfO₂ to HfO₂, which should shift nothing, yet its vacuum step lies 0.26 ± 0.05 V from that of the stack with no layer, for an unknown cause. So the zero of these shifts is unsure by about that much, and those from the blank were mostly more negative than the measured ones.", "threshold_shift_of_all_cells_V": {"mean": -1.093, "standard_error": 0.077, "cells": 128, "mean_from_the_stack_with_no_layer": -0.828}, "r2SCAN": {"vacuum_step_hafnia_less_silica_eV": 0.756, "slab_gap_eV": 3.643, "highest_filled_state_shares": {"O": 0.95, "Si": 0.02, "Hf": 0.02, "Ca": 0.0, "Ba": 0.01}, "lowest_empty_state_shares": {"O": 0.72, "Si": 0.19, "Hf": 0.0, "Ca": 0.02, "Ba": 0.07}, "threshold_shift_V": -2.533, "largest_force_left_eV_per_angstrom": 0.711, "dopants": {"Ba": {"effective_coordination_number": 5.23, "oxygen_bond_angstrom": 2.667, "share_of_its_oxygens_on_Si": 0.77, "share_of_its_oxygens_on_Hf": 0.32}, "Ca": {"effective_coordination_number": 4.16, "oxygen_bond_angstrom": 2.275, "share_of_its_oxygens_on_Si": 0.86, "share_of_its_oxygens_on_Hf": 0.29}}, "Si_O_Si_bridges": 41, "oxygens_on_one_Si": 14, "O_O_bonds": 0}, "structure_from_the_learned_potentials": {"cell_angstrom": [10.5, 10.5, 30.0], "elements": "O O Si O Si Si Si O O O O Si O O O O O O O Si O Si O Si O Si Si O O Si O Si O O O O O Si O O Si O Si Si O O Si O O O O Si Si O O O Si O Si O O O O O O O O Si O Si Si O O O O O Hf O O Hf Hf Hf O O Hf O O O O O Hf O O Hf Hf Hf Hf O O O O O Hf O Hf O O O Hf O O O O O O O Hf Hf Hf Hf Hf O Hf Hf O O O O O O Hf O O Hf O O O Hf O O Hf O O O O Ca O Ba Ca Ba O O O O Ca Ca Ba O O Ba", "tags": "1010111001001001011010101001001001000011101110100000010011100111011000101121211111112112222112121211112112212112222211111121211111112111122111111111111111111111", "positions_angstrom": [[1.773, 0.585, 11.831], [4.858, 1.587, 7.909], [3.491, 7.526, 10.354], [4.294, 5.002, 6.988], [0.553, 0.174, 12.887], [9.643, 8.077, 11.931], [2.39, 6.136, 15.346], [9.667, 4.363, 6.392], [8.791, 8.791, 8.535], [4.369, 2.608, 13.922], [9.619, 6.216, 8.055], [8.195, 3.984, 7.013], [2.114, 6.884, 10.697], [8.882, 0.385, 5.441], [7.023, 5.058, 6.656], [0.75, 3.754, 12.584], [2.601, 3.229, 6.176], [9.926, 7.534, 10.4], [6.92, 2.212, 10.096], [2.325, 1.642, 6.277], [7.302, 6.106, 15.924], [7.65, 1.052, 6.286], [7.069, 7.461, 10.663], [9.894, 7.629, 8.792], [3.558, 9.128, 10.871], [5.708, 5.776, 7.244], [1.197, 8.036, 6.516], [9.097, 3.475, 11.107], [0.794, 8.129, 8.113], [0.125, 5.529, 6.961], [6.522, 10.074, 10.753], [8.999, 10.402, 8.541], [2.305, 1.253, 7.88], [8.348, 9.012, 12.192], [0.942, 1.291, 5.534], [7.701, 0.554, 7.838], [5.988, 5.991, 8.832], [3.509, 1.893, 8.787], [3.53, 1.249, 10.271], [5.883, 8.338, 12.872], [6.819, 8.726, 11.689], [0.524, 9.231, 5.663], [3.311, 0.091, 11.507], [4.405, 1.074, 14.408], [8.889, 3.656, 13.872], [8.339, 3.732, 8.609], [9.743, 3.127, 12.643], [3.242, 3.494, 8.796], [4.696, 9.592, 7.353], [5.389, 7.23, 6.583], [7.774, 2.646, 6.234], [4.857, 0.524, 6.651], [4.173, 8.086, 7.26], [4.671, 6.54, 11.011], [3.883, 7.493, 8.754], [3.593, 0.827, 5.668], [7.743, 3.597, 10.165], [2.962, 5.641, 13.904], [6.123, 6.201, 10.392], [1.544, 5.079, 7.621], [6.196, 0.616, 5.753], [10.09, 1.486, 12.534], [3.947, 0.208, 12.991], [6.855, 4.79, 10.853], [0.556, 6.672, 5.895], [8.968, 0.553, 10.045], [4.734, 3.017, 17.781], [10.387, 0.167, 6.021], [2.803, 8.039, 6.4], [2.924, 4.26, 7.391], [7.452, 0.902, 10.952], [10.269, 0.291, 7.631], [5.029, 2.734, 21.291], [8.534, 0.963, 21.74], [6.104, 4.476, 22.736], [6.997, 2.728, 16.057], [1.829, 6.222, 23.712], [5.025, 6.201, 21.33], [9.999, 6.21, 19.075], [1.454, 6.241, 20.075], [6.889, 6.326, 17.815], [3.542, 1.166, 17.801], [0.293, 9.18, 12.297], [8.514, 7.965, 21.754], [9.514, 0.974, 23.49], [7.526, 2.584, 20.049], [0.566, 0.92, 20.503], [6.102, 0.976, 22.743], [8.3, 2.723, 23.837], [3.158, 7.974, 23.674], [6.992, 6.228, 22.117], [2.306, 6.337, 18.264], [0.567, 8.008, 20.551], [1.829, 9.72, 23.716], [4.115, 7.983, 21.804], [6.992, 2.725, 22.118], [1.432, 2.701, 20.033], [8.298, 6.218, 23.833], [5.565, 8.094, 19.263], [8.074, 8.061, 17.944], [0.807, 6.502, 15.241], [7.625, 6.265, 20.067], [9.516, 4.474, 23.478], [2.619, 9.694, 18.022], [6.73, 2.496, 17.933], [3.154, 0.972, 23.664], [0.077, 2.716, 22.774], [10.186, 9.679, 18.935], [6.992, 9.726, 22.121], [8.48, 4.437, 21.727], [2.56, 6.224, 21.859], [8.297, 9.72, 23.843], [0.076, 6.221, 22.777], [0.076, 9.72, 22.786], [6.101, 7.976, 22.744], [0.789, 4.469, 24.55], [4.082, 4.47, 21.841], [4.067, 0.992, 21.812], [6.594, 9.526, 18.302], [9.004, 4.476, 19.748], [3.386, 4.491, 17.996], [7.626, 4.444, 18.176], [9.514, 7.974, 23.486], [9.124, 7.954, 19.764], [3.156, 4.476, 23.662], [3.057, 8.029, 19.993], [3.066, 0.993, 19.887], [2.553, 9.758, 21.843], [7.978, 0.776, 17.945], [5.463, 8.592, 16.883], [3.917, 7.779, 18.081], [5.038, 9.764, 21.336], [0.788, 0.974, 24.559], [9.097, 0.933, 19.715], [5.421, 0.684, 18.254], [2.572, 4.699, 16.16], [0.527, 4.47, 20.536], [1.828, 2.721, 23.71], [0.788, 7.968, 24.558], [7.684, 9.708, 20.117], [1.631, 9.722, 19.948], [3.04, 4.445, 19.983], [9.951, 2.719, 19.121], [2.54, 2.706, 21.848], [7.538, 1.382, 12.437], [9.24, 5.764, 14.838], [2.161, 2.702, 18.111], [0.65, 2.238, 10.064], [1.306, 6.002, 12.449], [6.168, 4.316, 14.278], [4.892, 5.896, 17.826], [9.696, 6.803, 12.884], [5.678, 0.249, 14.874], [3.328, 1.044, 15.699], [4.899, 8.597, 14.735], [2.338, 3.303, 14.371], [0.748, 8.926, 16.354], [3.158, 7.46, 15.958], [0.645, 0.149, 14.463], [8.106, 0.89, 14.794]]}, "structure_after_r2SCAN": {"cell_angstrom": [10.5, 10.5, 30.0], "elements": "O O Si O Si Si Si O O O O Si O O O O O O O Si O Si O Si O Si Si O O Si O Si O O O O O Si O O Si O Si Si O O Si O O O O Si Si O O O Si O Si O O O O O O O O Si O Si Si O O O O O Hf O O Hf Hf Hf O O Hf O O O O O Hf O O Hf Hf Hf Hf O O O O O Hf O Hf O O O Hf O O O O O O O Hf Hf Hf Hf Hf O Hf Hf O O O O O O Hf O O Hf O O O Hf O O Hf O O O O Ca O Ba Ca Ba O O O O Ca Ca Ba O O Ba", "tags": "1010111001001001011010101001001001000011101110100000010011100111011000101121211111112112222112121211112112212112222211111121211111112111122111111111111111111111", "positions_angstrom": [[1.755, 0.38, 11.502], [4.858, 1.587, 7.909], [3.524, 7.476, 10.346], [4.294, 5.002, 6.988], [0.726, 0.217, 12.758], [9.784, 8.033, 11.98], [2.703, 5.69, 15.134], [9.667, 4.363, 6.392], [8.791, 8.791, 8.535], [4.429, 2.252, 14.128], [9.619, 6.216, 8.055], [8.195, 3.984, 7.013], [2.151, 6.858, 10.752], [8.882, 0.385, 5.441], [7.023, 5.058, 6.656], [0.844, 3.524, 12.306], [2.601, 3.229, 6.176], [10.038, 7.65, 10.399], [6.895, 2.194, 10.049], [2.325, 1.642, 6.277], [7.498, 5.745, 15.722], [7.65, 1.052, 6.286], [7.17, 7.429, 10.546], [9.894, 7.629, 8.792], [3.659, 9.084, 10.71], [5.708, 5.776, 7.244], [1.197, 8.036, 6.516], [9.104, 3.42, 11.048], [0.794, 8.129, 8.113], [0.125, 5.529, 6.961], [6.612, 10.056, 10.776], [8.999, 10.402, 8.541], [2.305, 1.253, 7.88], [8.442, 8.931, 12.182], [0.942, 1.291, 5.534], [7.701, 0.554, 7.838], [5.988, 5.991, 8.832], [3.509, 1.893, 8.787], [3.616, 1.252, 10.245], [5.951, 8.157, 12.71], [6.93, 8.659, 11.618], [0.524, 9.231, 5.663], [3.348, 0.006, 11.353], [4.572, 0.667, 14.291], [9.134, 3.563, 13.833], [8.339, 3.732, 8.609], [9.808, 2.991, 12.538], [3.242, 3.494, 8.796], [4.696, 9.592, 7.353], [5.389, 7.23, 6.583], [7.774, 2.646, 6.234], [4.857, 0.524, 6.651], [4.173, 8.086, 7.26], [4.709, 6.502, 10.977], [3.883, 7.493, 8.754], [3.593, 0.827, 5.668], [7.736, 3.566, 10.155], [3.184, 5.166, 13.679], [6.167, 6.187, 10.389], [1.544, 5.079, 7.621], [6.196, 0.616, 5.753], [10.094, 1.339, 12.358], [3.94, 0.079, 12.827], [6.87, 4.762, 10.841], [0.556, 6.672, 5.895], [8.969, 0.573, 10.022], [5.177, 2.402, 17.423], [10.387, 0.167, 6.021], [2.803, 8.039, 6.4], [2.924, 4.26, 7.391], [7.479, 0.924, 10.938], [10.269, 0.291, 7.631], [5.545, 2.124, 20.97], [9.029, 0.354, 21.424], [6.603, 3.866, 22.424], [7.382, 2.167, 15.821], [2.328, 5.612, 23.401], [5.533, 5.591, 21.008], [10.476, 5.6, 18.776], [1.923, 5.618, 19.792], [7.26, 5.751, 17.688], [4.127, 0.493, 17.631], [0.33, 9.148, 12.623], [9.014, 7.378, 21.432], [10.013, 0.363, 23.179], [8.077, 2.018, 19.744], [1.037, 0.325, 20.216], [6.601, 0.365, 22.432], [8.799, 2.113, 23.526], [3.658, 7.364, 23.363], [7.491, 5.618, 21.806], [2.764, 5.748, 18.016], [1.045, 7.402, 20.243], [2.328, 9.109, 23.405], [4.618, 7.367, 21.533], [7.492, 2.114, 21.807], [1.942, 2.081, 19.71], [8.797, 5.607, 23.522], [6.159, 7.27, 18.749], [8.507, 7.506, 17.631], [1.183, 6.259, 14.968], [8.131, 5.669, 19.771], [10.015, 3.864, 23.166], [2.983, 9.101, 17.81], [7.179, 1.951, 17.714], [3.654, 0.361, 23.352], [0.577, 2.105, 22.463], [10.642, 9.101, 18.618], [7.492, 9.115, 21.81], [8.978, 3.839, 21.418], [3.072, 5.606, 21.547], [8.797, 9.109, 23.532], [0.576, 5.611, 22.466], [0.575, 9.109, 22.474], [6.601, 7.365, 22.433], [1.288, 3.858, 24.239], [4.578, 3.852, 21.529], [4.583, 0.374, 21.515], [7.074, 9.011, 18.053], [9.504, 3.848, 19.437], [3.792, 3.876, 17.633], [8.089, 3.872, 17.885], [10.013, 7.364, 23.175], [9.614, 7.351, 19.424], [3.656, 3.865, 23.351], [3.59, 7.445, 19.714], [3.551, 0.372, 19.619], [3.068, 9.142, 21.552], [8.434, 0.185, 17.581], [5.518, 8.626, 16.826], [4.322, 7.204, 17.821], [5.556, 9.131, 20.984], [1.288, 0.364, 24.248], [9.597, 0.343, 19.398], [5.988, 0.243, 18.323], [2.754, 4.239, 15.945], [1.012, 3.837, 20.218], [2.327, 2.11, 23.399], [1.287, 7.358, 24.246], [8.144, 9.126, 19.81], [2.074, 9.113, 19.69], [3.53, 3.808, 19.641], [10.461, 2.099, 18.763], [3.054, 2.097, 21.536], [7.596, 1.504, 12.385], [9.498, 5.623, 14.828], [2.667, 2.013, 17.79], [0.64, 2.257, 9.96], [1.437, 5.772, 12.461], [6.387, 3.851, 14.213], [5.28, 5.268, 17.43], [9.84, 6.705, 12.831], [5.947, -0.076, 14.465], [3.658, 0.129, 15.563], [5.149, 8.311, 14.7], [2.306, 2.832, 14.225], [1.399, 8.914, 15.892], [3.593, 6.944, 15.732], [1.183, 0.574, 14.216], [8.38, 0.414, 14.612]]}, "run_times": ["melt and quench of 2 cells with the learned potential PET-MAD, 64 runs (160 atoms): 1,966 to 6,242 s each on 4 vCPUs (AMD EPYC, Intel Xeon).", "r²SCAN relaxation, 128 runs (160 atoms): 118 to 1,112 s each on 16 vCPUs (AMD EPYC, Intel Xeon).", "HSE06 single point, 4 runs (160 atoms): 519 to 1,405 s each on 16 vCPUs (AMD EPYC, Intel Xeon)."]}